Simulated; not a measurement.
{"formula": "C10H14Cl2N8O3", "space_group": "P-1", "property": "Bader charges", "method": {"name": "r²SCAN+rVV10, with Bader's analysis of the density", "program": "our DFT code", "known_error": "In our tests on over 100 crystals, our DFT code's and VASP's mean charges of an element differed by 0.01 e in the median, and by about 0.3 e at most, in perchlorates, where our DFT code's match a calculation with all the electrons."}, "notes": ["Sites are numbered by element in the order of the structure's list, and are given only where an element's atoms differ by 0.05 e or more.", "A Bader charge is not an oxidation state: in a salt it's usually smaller, and in an alloy it also counts how the atoms share the space.", "Our own script averages the atoms' charges, and gives any maximum of the density on a bond between two like atoms of a non-metal or metalloid to those atoms.", "The remaining notes are on the crystal's structure and ground state.", "In a crystal of molecules, the gap in r²SCAN+rVV10 was typically 35 to 45% narrower than by G₀W₀ in our tests."], "structure": {"cell": {"a": 8.275, "b": 9.205, "c": 10.725, "alpha": 72.08, "beta": 77.09, "gamma": 75.26}, "sites": [["C", "2i", 0.0137, 0.2047, 0.4522], ["C", "2i", 0.1317, 0.7963, 0.9591], ["C", "2i", 0.1335, 0.4382, 0.3593], ["C", "2i", 0.1664, 0.9346, 0.8794], ["C", "2i", 0.1766, 0.2784, 0.5811], ["C", "2i", 0.2338, 0.8201, 0.1413], ["C", "2i", 0.2408, 0.0246, 0.9307], ["C", "2i", 0.4278, 0.2796, 0.1099], ["C", "2i", 0.4326, 0.0834, 0.3014], ["C", "2i", 0.4793, 0.6992, 0.717], ["H", "2i", 0.0379, 0.7523, 0.6401], ["H", "2i", 0.0882, 0.8095, 0.4633], ["H", "2i", 0.0997, 0.0922, 0.4548], ["H", "2i", 0.077, 0.268, 0.6673], ["H", "2i", 0.1331, 0.6328, 0.1465], ["H", "2i", 0.1396, 0.9775, 0.7791], ["H", "2i", 0.2057, 0.5116, 0.3792], ["H", "2i", 0.2404, 0.3695, 0.5782], ["H", "2i", 0.2685, 0.1684, 0.5918], ["H", "2i", 0.3196, 0.0228, 0.1031], ["H", "2i", 0.3527, 0.2752, 0.9431], ["H", "2i", 0.3626, 0.8773, 0.3319], ["H", "2i", 0.4312, 0.4422, 0.933], ["H", "2i", 0.4368, 0.9017, 0.4663], ["O", "2i", 0.0838, 0.4714, 0.251], ["O", "2i", 0.2587, 0.7698, 0.2572], ["O", "2i", 0.2764, 0.1525, 0.8688], ["N", "2i", 0.1054, 0.3155, 0.4605], ["N", "2i", 0.164, 0.7392, 0.0855], ["N", "2i", 0.2712, 0.9581, 0.0607], ["N", "2i", 0.3939, 0.1388, 0.1785], ["N", "2i", 0.4038, 0.9443, 0.3735], ["N", "2i", 0.3992, 0.3377, 0.9861], ["N", "2i", 0.5004, 0.8372, 0.6406], ["N", "2i", 0.4922, 0.3678, 0.1612], ["Cl", "2i", 0.0425, 0.6829, 0.9057], ["Cl", "2i", 0.4048, 0.5882, 0.6444]], "relaxed_in": "r²SCAN+rVV10", "starting_structure": "a measured one from the Crystallography Open Database"}, "values": {"mean_charges_e": {"C": 1.1, "H": 0.26, "O": -1.24, "N": -1.33, "Cl": -0.18}, "charges_of_unlike_sites_e": {"C1": 0.31, "C2": 0.57, "C3": 1.5, "C4": 0.06, "C5": 0.35, "C6": 1.99, "C7": 1.44, "C8": 1.7, "C9": 1.69, "C10": 1.42, "H1": 0.09, "H2": 0.06, "H3": 0.04, "H4": 0.06, "H5": 0.56, "H6": 0.09, "H7": 0.1, "H8": 0.05, "H9": 0.05, "H10": 0.53, "H11": 0.52, "H12": 0.51, "H13": 0.51, "H14": 0.5, "N1": -1.31, "N2": -1.35, "N3": -1.34, "N4": -1.32, "N5": -1.35, "N6": -1.35, "N7": -1.29, "N8": -1.29, "Cl1": -0.13, "Cl2": -0.22}, "mean_basin_volumes_Å3": {"C": 6.6, "H": 4.7, "O": 18.0, "N": 14.4, "Cl": 30.2}}, "ground_state": {"method": "r²SCAN+rVV10", "program": "our DFT code", "energy_above_hull_meV_per_atom": 181, "magnetic_order": "none"}, "notes_on_the_results": {"notes": ["The basins leave out 3% of the cell, where the density is under 0.001 electrons per bohr³.", "The remaining notes are on the crystal's structure and ground state.", "Its volume ends 6% smaller than in the measured structure from which it began. The calculation leaves out thermal and zero-point expansion."]}, "run_times": {"this_property": ["Our DFT code, r²SCAN+rVV10 single point with Bader charges (74 atoms, 60 k-points): 71 s on 16 vCPUs (Intel Xeon)."]}}